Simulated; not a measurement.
{"formula": "Ce2PuBr8", "space_group": "C2/m", "property": "electric field gradients and quadrupole couplings", "method": {"name": "r²SCAN+rVV10", "program": "dft", "known_error": "In our tests on 74 crystals, none a known magnet or with a U, 83 quadrupole couplings lay typically 10% from the measured ones, but small ones can be far off, and in four salts with nearly degenerate d orbitals Fe's Mössbauer splittings were mostly 1.6 to 3 times too large."}, "notes": ["The gradients are for atoms at rest. Vzz is the tensor's principal value of largest size. A coupling is the size of eQVzz/h, for the isotope's tabulated quadrupole moment Q (Stone, IAEA, INDC(NDS)-0833, 2021). A site's number counts its element's sites in the structure's order.", "Spin–orbit coupling is left out, which can move the gradients at and beside Ce and Pu. In our tests it moved some heavy elements' by next to nothing, and Bi's in Bi₂Se₃ by over half.", "The gradients are those of the magnetic state, whose order, uneven filling of the orbitals or slight distortion can give a site a gradient or an asymmetry that the structure's symmetry forbids. Where it makes a site's atoms differ, the largest is given. An NQR line leaves out the hyperfine field of that order, which would split it.", "The remaining notes are on the crystal's structure and ground state.", "r²SCAN leaves the 4f electron of trivalent Ce at the Fermi level, which can make an insulator a metal. A partly filled 4f shell has several states in r²SCAN, and a calculation can end in one that is up to 0.1 eV per atom above the lowest.", "A partly filled 5f shell has several states in r²SCAN, and a calculation can end in one that is up to 0.1 eV per atom above the lowest, with another gap and another ranking of the magnetic orders.", "r²SCAN+rVV10 can give a metal moments that are too large, or that the real one lacks, and can choose the wrong order."], "caution": "Some of these results are doubtful; see the notes after them.", "structure": {"cell": {"a": 21.812, "b": 4.287, "c": 7.608, "beta": 90.3}, "sites": [["Ce", "4i", 0.3373, 0, 0.665], ["Pu", "2a", 0, 0, 0], ["Br", "4i", 0.1075, 0, 0.5494], ["Br", "4i", 0.1361, 0, 0.0401], ["Br", "4i", 0.2642, 0, 0.307], ["Br", "4i", 0.4832, 0, 0.7426]], "relaxed_in": "r²SCAN+rVV10", "starting_structure": "a calculated one from the Alexandria database"}, "values": {"sites": {"Ce": {"Vzz_1e21_V_per_m2": null}, "Pu": {"Vzz_1e21_V_per_m2": null}, "Br1": {"Vzz_1e21_V_per_m2": -13.0, "asymmetry": 0.08, "Vzz_axis": "at 89° to its shortest bond (to Ce)", "isotope": "79Br", "quadrupole_coupling_size_MHz": 97.0, "highest_NQR_line_MHz": 48.6}, "Br2": {"Vzz_1e21_V_per_m2": -5.31, "asymmetry": 0.02, "Vzz_axis": "at 44° to its shortest bond (to Pu)", "isotope": "79Br", "quadrupole_coupling_size_MHz": 39.7, "highest_NQR_line_MHz": 19.8}, "Br3": {"Vzz_1e21_V_per_m2": -4.71, "asymmetry": 0.38, "Vzz_axis": "at 70° to its shortest bond (to Ce)", "isotope": "79Br", "quadrupole_coupling_size_MHz": 35.2, "highest_NQR_line_MHz": 18.0}, "Br4": {"Vzz_1e21_V_per_m2": -4.64, "asymmetry": 0.95, "Vzz_axis": "at 62° to its shortest bond (to Pu)", "isotope": "79Br", "quadrupole_coupling_size_MHz": 34.7, "highest_NQR_line_MHz": 19.7}}}, "ground_state": {"method": "r²SCAN+rVV10", "program": "dft", "energy_above_hull_meV_per_atom": 15, "magnetic_order": "antiferromagnetic"}, "notes_on_the_results": {"notes": ["In 10²¹ V/m², Vzz comes out as −11.0 (asymmetry 0.14) at Ce and +27.9 (asymmetry 0.37) at Pu. That isn't given as a value, since the f shell may be partly filled, and this calculation can't be relied on for which of its orbitals are filled.", "By Löwdin's projections, Br1's p orbital along the axis of Vzz holds 1.88 electrons, and the two across it 1.76 each on average; Br2's p orbital along the axis of Vzz holds 1.83 electrons, and the two across it 1.77 each on average; Br3's p orbital along the axis of Vzz holds 1.84 electrons, and the two across it 1.78 each on average. These counts move charge from anions to cations, so they compare only between sites with like neighbours, and to about 0.03 electron. In our tests an imbalance of under 0.2 electron followed the gradient poorly.", "Where the asymmetry is near 1, Vzz's sign and axis say little.", "The remaining notes are on the crystal's structure and ground state.", "The ground state's moments on plutonium are the spins alone, without the orbital moments that spin–orbit coupling brings. The real moments on plutonium, and their order, may be quite different, or they may vanish.", "r²SCAN puts the filled 5f levels of plutonium too high and the empty ones too low, which can close a gap. Such salts are usually insulators, so the real crystal may well have a gap.", "Spin–orbit coupling takes the ground state's density of states at the Fermi level from 0.96 to 1.36 per eV per atom. So large a change may come from a sharp peak, and is then unreliable."]}, "run_times": {"this_property": ["r²SCAN+rVV10 single point with electric field gradients, 2 runs (22 atoms, spin-polarised): 13 min (280 k-points) and 27 min (140 k-points) on 16 vCPUs (Intel Xeon).", "r²SCAN+rVV10 single point (22 atoms, 160 k-points, spin-polarised): 9.5 min on 16 vCPUs (Intel Xeon).", "Together these used 13 vCPU-hours."]}}